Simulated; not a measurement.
{"formula": "HfTi3Nb", "space_group": "P-1", "property": "electric field gradients and quadrupole couplings", "method": {"name": "r²SCAN", "program": "dft", "known_error": "In our tests on 74 crystals, 83 quadrupole couplings of various elements lay typically 10% from the measured ones, and within 25% four times in five, though small ones can be far off."}, "notes": ["The gradients are for atoms at rest. Vzz is the tensor's principal value of largest size. A coupling is the size of eQVzz/h, for the isotope's tabulated quadrupole moment Q (Stone, IAEA, INDC(NDS)-0833, 2021). A site's number counts its element's sites in the structure's order.", "Spin–orbit coupling is left out, which can move the gradients at and beside Hf. In our tests it moved some heavy elements' by next to nothing, and Bi's in Bi₂Se₃ by over half."], "caution": "Some of these results are doubtful; see the notes after them.", "structure": {"cell": {"a": 2.932, "b": 5.644, "c": 11.656, "alpha": 81.25, "beta": 84.94, "gamma": 75.94}, "sites": [["Hf", "2i", 0.0674, 0.0225, 0.3041], ["Ti", "2i", 0.1949, 0.1516, 0.9104], ["Ti", "2i", 0.2254, 0.449, 0.7018], ["Ti", "2i", 0.3584, 0.2736, 0.4901], ["Nb", "2i", 0.4105, 0.359, 0.0992]], "relaxed_in": "r²SCAN", "starting_structure": "a calculated one from the Alexandria database"}, "values": {"sites": {"Hf": {"Vzz_1e21_V_per_m2": 7.77, "asymmetry": 0.42, "isotope": "177Hf", "quadrupole_coupling_size_MHz": 633, "highest_NQR_line_MHz": 133}, "Ti1": {"Vzz_1e21_V_per_m2": 2.0, "asymmetry": 0.37, "isotope": "49Ti", "quadrupole_coupling_size_MHz": 12.0, "highest_NQR_line_MHz": 2.53}, "Ti2": {"Vzz_1e21_V_per_m2": -1.24, "asymmetry": 0.23, "isotope": "49Ti", "quadrupole_coupling_size_MHz": 7.38, "highest_NQR_line_MHz": 1.57}, "Ti3": {"Vzz_1e21_V_per_m2": 1.16, "asymmetry": 0.23, "isotope": "49Ti", "quadrupole_coupling_size_MHz": 6.95, "highest_NQR_line_MHz": 1.48}, "Nb": {"Vzz_1e21_V_per_m2": -4.07, "asymmetry": 0.6, "Vzz_axis": "towards a neighbouring Nb", "isotope": "93Nb", "quadrupole_coupling_size_MHz": 31.5, "highest_NQR_line_MHz": 5.1}}}, "ground_state": {"method": "r²SCAN", "program": "dft", "energy_above_hull_meV_per_atom": 81, "magnetic_order": "none"}, "notes_on_the_results": {"notes": ["By Löwdin's projections, Nb's d orbitals hold 4.48 electrons, and dxy + dx²−y² − (dxz + dyz)/2 − dz² is +0.04, with z along the axis of Vzz. These counts move charge from anions to cations, so they compare only between sites with like neighbours, and to about 0.03 electron. A positive imbalance makes Vzz more positive, but uneven p orbitals, which aren't counted, often outweigh it.", "At Hf, Ti1, Ti2 and Ti3, a coarser mesh of k-points may change the gradient by up to a quarter, or by 0.04 × 10²¹ V/m² where it is small."]}, "run_times": {"this_property": ["r²SCAN single point with electric field gradients, 2 runs (10 atoms): 90 s (1,152 k-points) and 2.7 min (2,464 k-points) on 16 vCPUs (Intel Xeon).", "r²SCAN single point (10 atoms, 504 k-points): 43 s on 16 vCPUs (Intel Xeon).", "Together these used 79 vCPU-minutes."]}}